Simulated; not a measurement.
{"formula": "KFeO2", "space_group": "Pbca", "property": "relaxed structure and ground state", "method": {"name": "r²SCANh", "program": "dft", "in_general": "The crystal is relaxed with density functional theory in a plane-wave PAW code, using r²SCANh, a hybrid of r²SCAN with a tenth of exact exchange, with spin. DFT starts from a learned potential's guess (PET-MAD or PET-OMat) where that lies near the starting structure, and from the starting structure too where the guess goes far. A few collinear magnetic orders are tried wherever a moment survives, and the relaxation keeps the starting symmetry unless such an order lowers it. All this is at 0 K, for perfectly ordered crystals, without zero-point energy, spin–orbit coupling, a Hubbard U or long-range dispersion forces. Here r²SCAN relaxes each crystal first and searches its magnetic orders. r²SCANh then relaxes it again on a coarser k-mesh, and its energy is corrected to the usual mesh by the change that r²SCAN shows between the two. That leaves an error of about 2 meV per atom in an insulator, and up to 20 in a metal. Where both functionals give a crystal no moments and a gap of over 0.15 eV, and r²SCAN shows that the coarser mesh displaces its structure, that is corrected in the same way."}, "structure": {"cell": {"a": 5.572, "b": 11.181, "c": 15.877}, "sites": [["K", "8c", 0.2031, 0.2338, 0.1832], ["K", "8c", 0.2415, 0.0141, 0.5606], ["Fe", "8c", 0.2198, 0.2357, 0.435], ["Fe", "8c", 0.2644, 0.5091, 0.8105], ["O", "8c", 0.0559, 0.5216, 0.2143], ["O", "8c", 0.0693, 0.6987, 0.013], ["O", "8c", 0.1463, 0.5924, 0.3979], ["O", "8c", 0.1754, 0.1663, 0.8422]], "relaxed_in": "r²SCANh", "starting_structure": "a measured one from the Crystallography Open Database", "before_relaxation": {"space_group": "Pbca", "cell": {"a": 5.577, "b": 11.227, "c": 15.89}, "sites": [["K", "8c", 0.184, 0.238, 0.18], ["K", "8c", 0.242, 0.008, 0.572], ["Fe", "8c", 0.215, 0.237, 0.435], ["Fe", "8c", 0.243, 0.506, 0.817], ["O", "8c", 0.068, 0.519, 0.216], ["O", "8c", 0.091, 0.711, 0.017], ["O", "8c", 0.157, 0.584, 0.404], ["O", "8c", 0.218, 0.169, 0.839]]}}, "values": {"volume_Å3_per_atom": 15.45, "density_g_per_cm3": 3.41, "formation_energy_eV_per_atom": -1.878, "band_gap_eV": 4.19, "least_direct_gap_eV": 4.19, "magnetic_order": "antiferromagnetic", "net_spin_moment_μB_per_formula_unit": 0.0, "largest_atomic_spin_moment_μB": 3.66}, "measured": ["Measured at an unlisted temperature: a = 5.577 Å, b = 11.227 Å and c = 15.890 Å (Tomkowicz and Szytuła, Journal of Physics and Chemistry of Solids 38, 1117, 1977; COD 1530885). The relaxed volume is 0.6% smaller. In the measured cell, the relaxed fractional coordinates put every atom within 0.25 Å of its measured place. One K atom's nearest neighbours in the measured crystal include O at 2.82 Å, and in the relaxed one those two lie 3.17 Å apart, while another O has come from 3.17 to 2.89 Å."], "notes_on_the_results": {"notes": ["Relaxed KFeO₂: space group Pbca, 64 atoms in the primitive cell, 15.45 Å³ per atom, 3.41 g/cm³", "Neighbours: K1 has 8 O at 2.77 to 3.36 Å and 1 Fe at 3.28 Å [1 more O at 3.55 Å]. K2 has 6 O (5 at 2.63 to 2.94 and 1 at 3.33 Å), 1 Fe at 3.18 Å and 4 K at 3.32 to 3.48 Å [1 more O at 3.46 Å]. Fe1 and Fe2 have 4 O at 1.85 to 1.86 Å [FeO₄ tetrahedron, angles 107 to 114°]. O1 has 2 Fe at 1.86 Å (131° apart) and 4 K (2 at 2.68 to 2.77 and 2 at 3.22 to 3.36 Å). O2 and O3 have 2 Fe at 1.86 Å (131 to 139° apart) and 3 K at 2.63 to 3.01 Å. O4 has 2 Fe at 1.85 and 1.86 Å (139° apart) and 4 K at 2.77 to 3.33 Å. The shortest Fe–Fe distance is 3.38 Å.", "DFT ends in this structure both from the starting structure and from a learned potential's guess. Those two relaxations were in r²SCAN, from whose result r²SCANh went on.", "Formation energy: −1.878 eV per atom, from bcc K (space group Im-3m), ferromagnetic bcc Fe (space group Im-3m) and O₂ molecules.", "Magnetism: antiferromagnetic, with no net moment. Spins are opposed in all of the Fe2–Fe2 pairs at 3.38 Å and in all of the Fe1–Fe2 pairs at 3.39 Å. The spins form alternating (120) layers, 2.0 Å apart. The moments within atomic spheres, whose radii are about 0.4 of each atom's shortest bond and so grow with it, are Fe1 ±3.65, Fe2 ±3.66 μB. r²SCAN searched the magnetic orders from 85 collinear starts, and its best with opposed spins was then relaxed in r²SCANh, as were parallel spins. In r²SCANh it lies 346 meV per Fe below them. In r²SCAN itself, the best order with opposed spins lies 449 meV per Fe below parallel spins.", "r²SCAN had relaxed the crystal to 15.44 Å³ per atom.", "Band gap (r²SCANh): 4.19 eV, direct, at the zone-boundary point k = (0.5, 0, 0). The conduction bands are as low at a point near k = (0.33, 0, 0), to within 0.01 eV. On this structure r²SCAN's gap is 2.77 eV, and direct. Here k is in the reciprocal axes of the conventional cell."]}, "run_times": {"this_calculation": ["The learned potential PET-OMat, first guess at the structure, which DFT may not use (64 atoms): 15 s on 4 vCPUs (AMD EPYC).", "r²SCAN single point, 90 runs (64 atoms, spin-polarised): from 11 s (6 k-points, light settings) to 2.0 min (48 k-points) on 16 vCPUs, summing to 41 min.", "r²SCAN single point, 3 runs (64 atoms): from 18 s (6 k-points, light settings) to 30 s (2 k-points, spin-polarised) on 4 vCPUs (AMD EPYC), summing to 78 s.", "r²SCAN relaxation, 3 runs (64 atoms, 8 k-points, spin-polarised): from 46 s to 88 s (both of those: 6 steps) on 16 vCPUs, summing to 3.3 min.", "r²SCANh single point, 2 runs (64 atoms, 2 k-points, spin-polarised): 40 to 82 s each on 16 vCPUs (AMD EPYC).", "PBEsol+U single point, 2 runs (64 atoms, 4 k-points, spin-polarised): 26 to 33 s each on 4 vCPUs (AMD EPYC).", "r²SCANh single point, 2 runs (64 atoms, 2 k-points, spin-polarised): 9.7 to 13 min each on 16 vCPUs.", "r²SCANh relaxation, 2 runs (64 atoms, 2 k-points, spin-polarised): 96 s (4 steps) and 1.7 min (5 steps) on 16 vCPUs (AMD EPYC).", "r²SCAN single point with band energies, 3 runs (64 atoms, 48 k-points, spin-polarised): from 3.0 min (bands at 20 k-points) to 4.7 min (bands at 40 k-points) on 16 vCPUs (Intel Xeon), summing to 12 min.", "r²SCANh single point with band energies (64 atoms, 6 k-points, bands at 3 k-points, spin-polarised): 3.0 min on 32 vCPUs (AMD EPYC).", "Together these used 24 vCPU-hours."]}}